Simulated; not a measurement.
{"formula": "Cr2Pd9Bi", "space_group": "P4/mmm", "property": "relaxed structure and formation energy", "method": {"name": "r²SCAN", "program": "our DFT code", "known_error": "On magnetic metals in our tests, it missed measured formation enthalpies by 0.08 eV per atom and volumes by 2% on average. Its competing phases and elements may have used any of our builds. Put on one zero, their energies agreed within 0.13 meV per atom in nine of ten, but about one magnetic run in fifty ended in another state."}, "notes": ["A learned potential took the relaxation's first steps, and DFT finished it. No distortion of lower symmetry was looked for, except any that an order of spins or orbitals brings, so the crystal may be unstable against one.", "The values with spin–orbit coupling rest on a further run, with no atom moved and the spins started along c. All the others leave it out. In our tests on six compounds, our DFT code and VASP differed by 0.01 eV per atom on average in the coupling's effect on the formation energy.", "The hull is built from a list of measured and predicted phases of these elements, in the same method. Most of those were relaxed by a learned potential and then loosely by DFT, which in a few left the potential's cell as it was.", "In our tests the cohesive energies of 22 transition metals missed by 0.4 eV per atom on average, and a compound carries its elements' errors in proportion.", "Without spin–orbit coupling, which lowers free atoms of Tl, Pb, Bi and Po, the cohesive energy is too high.", "The states at the Fermi level are averaged over about 0.1 eV.", "A label such as Pd1 counts that element's sites, in the structure's order.", "Our list of phases has no other structure of this formula, so none was compared.", "r²SCAN puts the magnetic metals Cr, Fe and Co too low in energy beside many of their compounds, so one that has been made can seem unstable, most of all where that element is among its competing phases. In our tests, the formation energies of CoSb, Co₂P, Zr₂Co, HfCo₂, FeGe, FeSi and Cr₃Si lay about 0.1 to 0.2 eV per atom above measured ones, but those of Pt's alloys with Cr or Fe (CrPt₃, FePt, FePt₃ and Fe₃Pt) lay about as far below.", "r²SCAN can give a metal moments that are too large, or that the real one lacks, and can choose the wrong order."], "values": {"formation_energy_eV_per_atom": -0.177, "energy_above_hull_meV_per_atom": 10, "cohesive_energy_eV_per_atom": 4.02, "band_gap_eV": 0.0, "states_at_fermi_level_per_eV_per_atom": 0.99, "unenhanced_sommerfeld_coefficient_mJ_per_K2_per_mol_of_atoms": 2.33, "density_g_per_cm3": 11.3, "volume_Å3_per_atom": 15.56, "magnetic_order": "antiferromagnetic", "kind_of_order_is_decided_in_this_method": true, "net_moment_μB_per_formula_unit": 0.0, "formation_energy_with_spin_orbit_eV_per_atom": -0.158, "band_gap_with_spin_orbit_eV": 0.0, "states_at_fermi_level_with_spin_orbit_per_eV_per_atom": 0.98, "dimensions_of_bonding": 3, "is_polar": false, "nearest_neighbours_Å": {"Cr–Pd": 2.72, "Pd–Pd": 2.74, "Pd–Bi": 2.81}, "neighbours": {"Cr": "12 Pd (4 at 2.72, 4 at 2.78 and 4 at 2.81 Å) [cuboctahedron]", "Pd1": "4 Bi at 2.81 Å and 8 Pd at 2.90 Å [cuboctahedron]", "Pd2": "4 Cr at 2.72 Å and 8 Pd (4 at 2.75 and 4 at 2.81 Å) [cuboctahedron]", "Pd3": "8 Pd (4 at 2.74 and 4 at 2.75 Å) and 4 Cr at 2.81 Å [cuboctahedron]", "Pd4": "8 Pd (2 at 2.74, 4 at 2.81 and 2 at 2.90 Å), 2 Cr at 2.78 Å and 2 Bi at 2.90 Å [cuboctahedron]", "Bi": "12 Pd (4 at 2.81 and 8 at 2.90 Å) [cuboctahedron]"}, "shortest_distances_of_other_pairs_Å": {"Cr–Cr": 3.71, "Bi–Bi": 3.98}, "lowest_mixture_of_other_formulas": [{"formula": "CrPd3", "space_group": "Pm-3m", "share_of_atoms": 0.667, "formation_energy_eV_per_atom": -0.161, "structure_is_from": "the Materials Project"}, {"formula": "Pd3Bi", "space_group": "Pmma", "share_of_atoms": 0.333, "formation_energy_eV_per_atom": -0.239, "structure_is_from": "the Materials Project"}], "energy_above_that_mixture_meV_per_atom": 10}, "structure": {"cell": {"a": 3.977, "c": 11.801}, "sites": [["Cr", "2g", 0, 0, 0.3429], ["Pd", "1c", 0.5, 0.5, 0], ["Pd", "2e", 0, 0.5, 0.5], ["Pd", "2h", 0.5, 0.5, 0.3386], ["Pd", "4i", 0, 0.5, 0.1786], ["Bi", "1a", 0, 0, 0]], "relaxed_in": "r²SCAN", "before_relaxation": {"source": "a calculated one from the Alexandria database", "space_group": "P4/mmm", "cell": {"a": 3.993, "c": 11.951}, "sites": [["Cr", "2g", 0, 0, 0.3441], ["Pd", "1c", 0.5, 0.5, 0], ["Pd", "2e", 0, 0.5, 0.5], ["Pd", "2h", 0.5, 0.5, 0.3387], ["Pd", "4i", 0, 0.5, 0.1797], ["Bi", "1a", 0, 0, 0]]}}, "notes_on_the_results": {"notes": ["The formation energy is relative to antiferromagnetic bcc Cr, fcc Pd (ferromagnetic in r²SCAN, unlike the real metal; the moments lower that metal by about 10 meV per Pd atom) and rhombohedral Bi."]}, "run_times": {"relaxation_and_ground_state": ["The learned potential PET-OMat, first guess at the structure, which DFT may not use (12 atoms): 10 s on 4 vCPUs (AMD EPYC).", "Our DFT code, r²SCAN single point, 3 runs (12 atoms, spin-polarised): from 10 s (50 k-points) to 23 s (256 k-points, light settings) on 4 vCPUs (AMD EPYC), summing to 48 s.", "Our DFT code, r²SCAN single point, 12 runs (spin-polarised): from 10 s (24 atoms, 128 k-points, light settings) to 38 s (24 atoms, 243 k-points) on 16 vCPUs (AMD EPYC), summing to 4.2 min.", "Our DFT code, r²SCAN relaxation (12 atoms, 196 k-points, spin-polarised, 5 steps): 16 s on 16 vCPUs (AMD EPYC).", "Our DFT code, r²SCAN single point with band energies (24 atoms, 243 k-points, bands at 65 k-points, spin-polarised): 67 s on 16 vCPUs (AMD EPYC).", "Our DFT code, r²SCAN single point with density of states (24 atoms, 75 k-points, 600-point k-mesh for the density of states, spin-polarised): 29 s on 16 vCPUs (AMD EPYC).", "Our DFT code, r²SCAN+SOC single point with density of states (24 atoms, 75 k-points, 600-point k-mesh for the density of states): 1.7 min on 16 vCPUs (AMD EPYC).", "Together these used 2.1 vCPU-hours."]}}